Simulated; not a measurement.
{"formula": "Ni7Pt4", "space_group": "P-1", "property": "Bader charges", "method": {"name": "r²SCAN, with Bader's analysis of the density", "program": "our DFT code", "known_error": "In our tests on over 100 crystals, our DFT code's and VASP's mean charges of an element differed by 0.01 e in the median, and by about 0.3 e at most, in perchlorates, where our DFT code's match a calculation with all the electrons."}, "notes": ["Sites are numbered by element in the order of the structure's list, and are given only where an element's atoms differ by 0.05 e or more.", "A Bader charge is not an oxidation state: in a salt it's usually smaller, and in an alloy it also counts how the atoms share the space.", "Our own script averages the atoms' charges, and gives any maximum of the density on a bond between two like atoms of a non-metal or metalloid to those atoms.", "Electrons between the atoms, as in an electride, count as an atom's unless the density has a maximum there.", "The values leave out spin–orbit coupling.", "The remaining notes are on the crystal's structure and ground state.", "r²SCAN can give a metal moments that are too large, or that the real one lacks, and can choose the wrong order."], "values": {"mean_charges_e": {"Ni": 0.28, "Pt": -0.49}, "charges_of_unlike_sites_e": {"Ni1": 0.25, "Ni2": 0.3, "Ni3": 0.3, "Ni4": 0.26}, "mean_basin_volumes_Å3": {"Ni": 10.5, "Pt": 16.3}}, "structure": {"cell": {"a": 4.467, "b": 4.56, "c": 6.928, "alpha": 96.35, "beta": 89.9, "gamma": 99.5}, "sites": [["Ni", "1a", 0, 0, 0], ["Ni", "2i", 0.2709, 0.6313, 0.5441], ["Ni", "2i", 0.359, 0.1802, 0.7305], ["Ni", "2i", 0.4525, 0.7364, 0.9121], ["Pt", "2i", 0.0956, 0.5457, 0.1808], ["Pt", "2i", 0.1988, 0.0954, 0.364]], "relaxed_in": "r²SCAN", "starting_structure": "a calculated one from the Alexandria database"}, "ground_state": {"method": "r²SCAN", "program": "our DFT code", "energy_above_hull_meV_per_atom": 31, "magnetic_order": "ferromagnetic"}, "run_times": {"this_property": ["Our DFT code, r²SCAN single point with Bader charges (11 atoms, 704 k-points, spin-polarised): 2.6 min on 16 vCPUs (AMD EPYC)."]}}